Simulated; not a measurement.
{"formula": "In6GaBi2", "space_group": "C2/m", "property": "optical response and colour of a metal", "method": {"name": "r²SCAN+rVV10", "program": "dft", "known_error": "In our tests on 21 metals, its reflectance near 633 nm missed the measured one by 4 percentage points in the median, but by 19 to 28 in copper, TiN and AuAl₂, and in an earlier test by 38 in VN."}, "notes": ["The spectrum is that of independent particles, without local fields or spin–orbit coupling. The free electrons' damping isn't calculated, but taken as 0.1 eV. The transitions between bands are smeared by 0.1 eV, and their lifetimes, which would smooth peaks and dips, are left out.", "A reflectance is a flat surface's at normal incidence, and the colour is that of its mirror reflection in daylight. They and ε are means over polarisations. The film is free-standing and has that mean ε, and the sunlight is AM1.5G. The sphere is far smaller than the wavelength, and a value for a range is a mean over photon energy.", "The lowest plasmon is taken as the first energy at which ε₁ rises through zero with an ε₂ under 2, or under 5 if that zero is sharp. The strongest peak of energy loss can lie far higher. Over 8 eV ε₁ often grazes zero, so the plasmon can be many eV wide, and another zero could have counted. Its energy hasn't been tested against measurement."], "caution": "The crystal's structure or ground state is in some doubt; see the notes after the results.", "values": {"unscreened_plasma_energy_of_free_electrons_eV": 6.09, "least_unscreened_plasma_energy_over_polarisations_eV": 5.21, "polarisation_of_plasmon_and_onset": "in the direction in which the crystal conducts best", "lowest_plasmon_eV": 11.61, "interband_onset_eV": null, "reflectance_percent": {"450 nm": 80, "550 nm": 81, "633 nm": 82, "650 nm": 82}, "permittivity_at_633_nm": {"ε1": -32, "ε2": 25}, "interband_ε2": {"0.5 eV": 215, "0.75 eV": 112, "1 eV": 68, "1.25 eV": 53, "1.5 eV": 45, "2 eV": 23, "3 eV": 9.7, "5 eV": 2.1}, "plasmonic_quality_−ε1/ε2_at_633_nm": 1.3, "colour_CIELAB": {"L*": 92, "a*": 0, "b*": 1, "C*": 1}, "sunlight_absorbed_by_an_opaque_piece_percent": 17, "daylight_through_a_10_nm_film_percent": 13, "width_of_hyperbolic_range_eV": 0.0, "absorption_of_a_small_sphere_in_water_um2_per_um3": {"400 to 700 nm": 6.8, "700 to 1350 nm": 1.7}, "mean_interband_ε2_from_800_to_2500_nm": 87}, "structure": {"cell": {"a": 13.069, "b": 4.388, "c": 9.93, "beta": 121.06}, "sites": [["In", "4i", 0.0163, 0, 0.6966], ["In", "4i", 0.343, 0, 0.0373], ["In", "4i", 0.3567, 0, 0.3984], ["Ga", "2a", 0, 0, 0], ["Bi", "4i", 0.341, 0, 0.7229]], "relaxed_in": "r²SCAN+rVV10", "starting_structure": "a calculated one from the Alexandria database"}, "ground_state": {"method": "r²SCAN+rVV10", "program": "dft", "energy_above_hull_meV_per_atom": 67, "magnetic_order": "none"}, "notes_on_the_results": {"notes": ["The free electrons' plasma energy is 6.09 eV (6.5 along b, 6.4 at 12° from a and 5.2 at 19° from c). The plasmon is given for light polarised in the direction in which the crystal conducts best. With the transitions between bands, the lowest plasmon lies at 11.61 eV, where that polarisation's ε₁ rises through zero and ε₂, with the free electrons' part, is 0.29.", "For light polarised in the direction in which the crystal conducts best, the ε₂ of the transitions between bands is already over 1 at 0.3 eV, the lowest energy that is looked at, so no onset is given. A clear window, in which it stays under 1 just above the plasmon, is looked for only where the plasmon lies under 5 eV.", "At 633 nm, depending on the polarisation, the reflectance runs from 81 to 84%, a contrast of 3 points.", "The absorption of a small sphere of it in water has no strong, clear peak between 0.5 and 5 eV, but rises to 89 μm² per μm³ by 5 eV. The sphere's plasmon needs ε₁ near −3.5 and a small ε₂.", "The remaining notes are on the crystal's structure and ground state.", "The crystal's relaxation moved far from the starting structure."]}, "run_times": {"this_property": ["r²SCAN+rVV10 single point with independent-particle optics (9 atoms, 288 k-points, 129 bands, k·p interpolation between the k-points): 68 s on 16 vCPUs (AMD EPYC)."]}}